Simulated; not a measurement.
{"formula": "Y2IrCu3Ga4", "space_group": "P-4m2", "property": "optical response and colour of a metal", "method": {"name": "r²SCAN", "program": "dft", "known_error": "In our tests on 21 metals, its reflectance near 633 nm missed the measured one by 4 percentage points in the median, but by 19 to 28 in copper, TiN and AuAl₂, and in an earlier test by 38 in VN."}, "notes": ["The spectrum is that of independent particles, without local fields or spin–orbit coupling. The free electrons' damping isn't calculated, but taken as 0.1 eV. The transitions between bands are smeared by 0.1 eV, and their lifetimes, which would smooth peaks and dips, are left out.", "A reflectance is a flat surface's at normal incidence, and the colour is that of its mirror reflection in daylight. They and ε are means over polarisations. The film is free-standing and has that mean ε, and the sunlight is AM1.5G. The sphere is far smaller than the wavelength, and a value for a range is a mean over photon energy. The dip is the lowest clear local minimum from 390 to 750 nm, and its place is only rough.", "r²SCAN puts the filled d bands of Cu too high, so any transitions from them begin too low, in a true metal by some tenths of an eV.", "The lowest plasmon is taken as the first energy at which ε₁ rises through zero with an ε₂ under 2, or under 5 if that zero is sharp. The strongest peak of energy loss can lie far higher. Over 8 eV ε₁ often grazes zero, so the plasmon can be many eV wide, and another zero could have counted. Its energy hasn't been tested against measurement."], "structure": {"cell": {"a": 4.055, "c": 10.294}, "sites": [["Y", "2g", 0, 0.5, 0.2529], ["Ir", "1a", 0, 0, 0], ["Cu", "1b", 0.5, 0.5, 0], ["Cu", "2g", 0, 0.5, 0.6335], ["Ga", "1c", 0.5, 0.5, 0.5], ["Ga", "1d", 0, 0, 0.5], ["Ga", "2g", 0, 0.5, 0.8639]], "relaxed_in": "r²SCAN", "starting_structure": "a calculated one from the Alexandria database"}, "values": {"unscreened_plasma_energy_of_free_electrons_eV": 4.55, "least_unscreened_plasma_energy_over_polarisations_eV": 3.07, "polarisation_of_plasmon_and_onset": "across c", "lowest_plasmon_eV": 14.51, "interband_onset_eV": null, "reflectance_percent": {"450 nm": 48, "550 nm": 57, "633 nm": 62, "650 nm": 64}, "permittivity_at_633_nm": {"ε1": -8.2, "ε2": 13}, "dip_in_reflectance": {"wavelength_nm": 490, "reflectance_percent": 44}, "interband_ε2": {"0.5 eV": 90, "0.75 eV": 61, "1 eV": 37, "1.25 eV": 25, "1.5 eV": 21, "2 eV": 13, "3 eV": 9.3, "5 eV": 8.9}, "plasmonic_quality_−ε1/ε2_at_633_nm": 0.61, "colour_CIELAB": {"L*": 79, "a*": 4, "b*": 9, "C*": 10}, "sunlight_absorbed_by_an_opaque_piece_percent": 36, "daylight_through_a_10_nm_film_percent": 35, "width_of_hyperbolic_range_eV": 0.0, "absorption_of_a_small_sphere_in_water_um2_per_um3": {"400 to 700 nm": 22, "700 to 1350 nm": 4.8}, "mean_interband_ε2_from_800_to_2500_nm": 43}, "ground_state": {"method": "r²SCAN", "program": "dft", "energy_above_hull_meV_per_atom": 30, "magnetic_order": "none"}, "notes_on_the_results": {"notes": ["The free electrons' plasma energy is 4.55 eV (5.1 across c and 3.1 along c). The plasmon is given for light polarised across c, where the crystal conducts best. With the transitions between bands, the lowest plasmon lies at 14.51 eV, where that polarisation's ε₁ rises through zero and ε₂, with the free electrons' part, is 0.68.", "For light polarised across c, the ε₂ of the transitions between bands is already over 1 at 0.3 eV, the lowest energy that is looked at, so no onset is given. A clear window, in which it stays under 1 just above the plasmon, is looked for only where the plasmon lies under 5 eV.", "At 633 nm, depending on the polarisation, it reflects 63% across c and 60% along c, a contrast of 3 points.", "Between 0.5 and 5 eV, a small sphere of it in water absorbs with its most prominent peak at 2.40 eV, where its cross-section for each volume is 29 μm² per μm³ and ε is −2.1 + 7.5i for the polarisation that absorbs most. By 5 eV that cross-section has risen further, to 58. The sphere's plasmon needs ε₁ near −3.5 and a small ε₂.", "From 2.56 eV to 4.50 eV, ε₁ is negative for one polarisation and positive for another. But to count as hyperbolic it has to be larger in size than ε₂ in both, and no such range is 0.05 eV wide. Within that stretch it comes nearest at 3.01 eV, where ε is −3.3 + 9.4i across c and 3.2 + 9.1i along c."]}, "run_times": {"this_property": ["r²SCAN single point with independent-particle optics (10 atoms, 384 k-points, 192-point k-mesh for the optics, 143 bands, k·p interpolation between the k-points): 84 s on 4 vCPUs (AMD EPYC)."]}}